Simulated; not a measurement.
{"formula": "Be2Ge2AsP3", "space_group": "C2", "property": "point defect", "of": {"defect": "Be vacancy"}, "method": {"name": "r²SCAN supercell at one k-point, searched from several starting structures in PBEsol, corrected for its size, and set against HSE06's band edges", "program": "VASP 6.6.1, with our DFT code for the band edges and the permittivity, and pydefect 0.10.1 for the correction", "known_error": "This sort of defect wasn't checked systematically, but donors' levels deeper than 0.1 eV were 0.4 eV from measured ones on average, and anion vacancies' 0.6 eV; formation energies were 0.5 eV off for Schottky and Frenkel pairs, nearly all in halides, and a like calculation of neutral oxygen vacancies was 0.8 eV off."}, "notes": ["Charges from +2 to −2 were calculated, in a supercell of 48 atoms whose images lie 9.8 Å apart. There, at one mean-value k-point, away from Γ, VASP relaxed 35 defect structures with PBEsol, and then, with r²SCAN, the best at each charge that the defect held. A relaxation stops, often at its first step in the second functional, once it is predicted to gain under 4 meV more in the first or 8 meV in the second, and that gain is counted. One that runs out of steps may have up to 50 meV left. The size correction (after Kumagai and Oba) uses a static permittivity of 11.0 to 11.3 by axis."], "caution": "Some of these results are doubtful; see the notes after them.", "values": {"host_band_gap_eV": 1.48, "stable_charges": [2, 1, 0, -1, -2], "transition_levels": [{"charges": "+2/+1", "above_valence_band_eV": 0.23, "below_conduction_band_eV": 1.25}, {"charges": "+1/0", "above_valence_band_eV": 0.44, "below_conduction_band_eV": 1.04}, {"charges": "0/-1", "above_valence_band_eV": 0.63, "below_conduction_band_eV": 0.85}, {"charges": "-1/-2", "above_valence_band_eV": 0.67, "below_conduction_band_eV": 0.82}], "formation_energy_with_fermi_level_at_valence_band_top_eV": {"+2": 1.91, "+1": 2.14, "0": 2.58, "-1": 3.21, "-2": 3.88}, "formation_energy_with_fermi_level_in_mid_gap_eV": 2.4, "growth_for_these_energies": {"favours_the_defect": "most", "chemical_potentials_from_elements_at_0_K_eV": {"Be": -0.79}, "in_equilibrium_with": ["solid BeGeAs₂ from the Materials Project", "solid GeAs₂ from the Materials Project"]}, "opposite_growth": {"chemical_potentials_from_elements_at_0_K_eV": {"Be": -0.15}, "in_equilibrium_with": ["elemental Ge", "solid BeGeP₂ from the Materials Project", "solid Be₃P₂ (structure by analogy)"], "adds_to_formation_energy_eV": 0.64}, "unpaired_electrons": {"+2": 0, "+1": 1, "0": 0, "-1": 1, "-2": 0}}, "structure": {"cell": {"a": 11.739, "b": 5.235, "c": 5.241, "beta": 116.47}, "sites": [["Be", "4c", 0.1283, 0, 0.87], ["Ge", "4c", 0.1265, 0.513, 0.3815], ["As", "2a", 0, 0.2265, 0], ["P", "2b", 0, 0.7838, 0.5], ["P", "4c", 0.2499, 0.2571, 0.7739]], "relaxed_in": "r²SCAN", "starting_structure": "a calculated one from the Open Quantum Materials Database"}, "ground_state": {"method": "r²SCAN", "program": "our DFT code", "energy_above_hull_meV_per_atom": 4, "magnetic_order": "none"}, "notes_on_the_results": {"notes": ["Aligned by the mean electrostatic potential, HSE06's valence-band top lies 0.26 eV below r²SCAN's, and its conduction-band bottom 0.17 eV above r²SCAN's, whose gap is 1.04 eV with the supercell's settings. Unless it is said below, a deep level stays put while those edges move, so its depth changes by that edge's shift.", "At a charge of −1 the hole has a wide orbital made of the band's own states, so that hole's energy is counted from the valence-band top, and moves with it from r²SCAN to HSE06.", "At a charge of −2, its 3 nearest P (at first 2.18 Å away) move about 0.05 Å inwards, and its nearest As (at first 2.25 Å away) moves about 0.2 Å inwards. At a charge of −1, with one unpaired electron and 42% of the atoms' spin on one As and one P, its 3 nearest P (at first 2.18 Å away) move about 0.05 Å inwards, and its nearest As (at first 2.25 Å away) moves about 0.2 Å inwards. At a charge of 0, one As atom nearby moves 1.5 Å towards the site, and then has 3 P at 2.45 to 2.57 Å and 2 Ge at 2.89 to 2.93 Å. At a charge of +1, with one unpaired electron and 47% of the atoms' spin on two Ge, one As atom nearby moves 1.9 Å, into the empty site, and then has 3 P at 2.39 Å. At a charge of +2, one P atom nearby moves 2.1 Å, into the empty site, and then has 2 P at 2.24 Å and 1 As at 2.36 Å.", "These energies put the crystal 4 meV per atom above its competing phases of other formulas, which is within the functional's error, so it is taken as level with them, which narrows the chemical potentials' range or fixes them.", "The following capture's numbers are only for information, and aren't settled, since a carrier has a wide orbital, which so small a cell confines. At a charge of −1 the defect can capture an electron from the conduction-band bottom, which frees 0.82 eV. The atoms then move, by 1.2 amu^½ Å in mass-weighted distance, and give 0.12 eV to phonons, so the emission peaks at 0.70 eV. By the forces that set off that motion, the phonons' mean energy is 39 meV, and so the Huang–Rhys factor is 3.1. That makes the band 0.16 eV wide at half its height in the cold, and 0.20 eV at 300 K. The two states' parabolas cross 0.99 eV up, which is the classical barrier to capture without light. Any error in HSE06's gap passes into these energies.", "At a charge of 0 or above, the vacancy's holes can bond the anions around it in many ways. So further starting structures brought those anions together, or moved one towards the empty site. The most promising new structures, if any, were also relaxed in r²SCAN, and count where it finds them clearly lower. A still lower one isn't ruled out. That near the valence-band top, and at so high a charge, (+2/+1) may not lie in the gap at all, given the error of the correction for the cell's size.", "The level (+2/+1) lies inside r²SCAN's own valence band, and would leave the gap if it moved with that edge to HSE06's. The charges +1, 0 and −1 are stable by 0.10 eV at most, which is within this method's error, so they may not all be stable. At a charge of +1 it has in effect become As on Be's site beside a vacancy of As. At a charge of +2 it has in effect become P on Be's site beside a vacancy of P. No barrier to that change was calculated, so a plain vacancy may persist, with other levels. Only the nearest neighbours are listed, so longer bonds may be left out.", "The remaining notes are on the crystal's structure and ground state.", "At its size, the gap in r²SCAN is typically 20 to 40% too narrow, by our tests, and can be under half the real one."]}, "run_times": {"this_property": ["Our DFT code, r²SCAN single point, 2 runs (8 atoms): 6 s (72 k-points) and 11 s (245 k-points) on 4 vCPUs (AMD EPYC).", "Our DFT code, HSE06 single point with band energies (8 atoms, 5×5×5 k-mesh, bands at 3 k-points): 60 s on 16 vCPUs (AMD EPYC).", "Our DFT code, r²SCAN single point with band energies (8 atoms, 128 k-points, bands at 4 k-points): 6 s on 4 vCPUs (AMD EPYC 9R45).", "Our DFT code, r²SCAN DFPT Γ-point phonons, permittivity and Born charges with their ground state (8 atoms, 147 k-points, 9×9×9 k-mesh for the density and further k-points of its own for the field's response): 51 s on 16 vCPUs (AMD EPYC).", "pydefect, finite-size charge corrections, 27 runs: 2 to 3 s each on 4 vCPUs, summing to 66 s.", "Its runs, timed or not, include those on the perfect crystal, and any on an element, but not those behind its hull of competing phases."]}}